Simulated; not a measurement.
{"formula": "Ba2Bi2O7", "space_group": "Imma", "property": "point defect", "of": {"defect": "K on Ba's site", "site": ["Ba", "4c", 0.25, 0.25, 0.25]}, "method": {"name": "HSE06 supercell at one k-point, with the atoms held where r²SCAN left them after a search in PBEsol, and corrected for its size", "program": "VASP 6.6.1, with our DFT code for the band gap and the permittivities, and pydefect 0.10.1 for the correction"}, "notes": ["This K has no valence electron left to give once the defect's charge is −1, so at +1 the further holes are on the host's atoms. Only the nearest neighbours are listed, so longer bonds may be left out."], "caution": "Some of these results are doubtful; see the notes after them.", "values": {"host_band_gap_eV": 1.43, "stable_charges": [1, -1], "transition_levels": [{"charges": "+1/-1", "above_valence_band_eV": 0.58, "below_conduction_band_eV": 0.86}]}, "structure": {"cell": {"a": 8.011, "b": 11.038, "c": 8.175}, "sites": [["Ba", "4a", 0, 0, 0], ["Ba", "4c", 0.25, 0.25, 0.25], ["Bi", "4b", 0, 0, 0.5], ["Bi", "4d", 0.25, 0.25, 0.75], ["O", "4e", 0, 0.25, 0.8512], ["O", "8h", 0, 0.0915, 0.2851], ["O", "16j", 0.204, 0.1192, 0.5673]], "relaxed_in": "r²SCAN", "starting_structure": "a guess, made by putting other elements into another crystal's structure, and relaxing or resizing it with learned potentials"}, "ground_state": {"method": "r²SCAN", "program": "our DFT code", "energy_above_hull_meV_per_atom": 0, "magnetic_order": "none"}, "notes_on_the_results": {"notes": ["Charges from +3 to −1 were calculated, in a supercell of 88 atoms whose images lie 11.4 Å apart. There, at one mean-value k-point, away from Γ, VASP relaxed 16 defect structures with PBEsol, and then, with r²SCAN, the best at each charge that the defect held. A relaxation stops, often at its first step in the second functional, once it is predicted to gain under 4 meV more in the first or 8 meV in the second, and that gain is counted. One that runs out of steps may have up to 50 meV left. The size correction (after Kumagai and Oba) uses a static permittivity of 16.5 to 19.4 by axis. Of two sites it is on the one that is lowest at a charge of −1, by 0.09 eV in PBEsol. Its other charges were started only there, and on another site its levels may differ.", "VASP then ran HSE06 on four of the defect's structures and on the perfect cell, with the atoms held. Those are the states that were stable in r²SCAN or might become so, and the hybrid hasn't tested any other charge. The valence-band top is the perfect cell's highest level, moved by r²SCAN's step from its k-point to the true top, and the gap of 1.4 eV is HSE06's by our DFT code. These values leave out spin–orbit coupling, which widens the ground state's gap by 0.03 eV.", "As the Fermi level rises through the gap, the defect's charge goes from +1 to −1. (+1/−1) lies 0.58 eV above the valence-band top and 0.86 eV below the conduction-band bottom. It takes more than one electron at once (negative U), and there the charge 0 lies 0.13 eV higher.", "Counting from the valence-band top, the study from r²SCAN's energies, in the same gap, has (+1/−1) at 0.58 eV.", "At a charge of −1, it has 8 O at 2.72 to 3.13 Å, where Ba had 8 O at 2.67 to 2.99 Å. At a charge of +1, it has 7 O at 2.54 to 2.96 Å, where Ba had 8 O at 2.67 to 2.99 Å (of which 1 O is now 3.24 Å away), and lies 0.3 Å off the site, and one O atom has moved 0.8 Å off its site, and two O have formed a bond of 1.57 Å.", "At a charge of +1, HSE06 leaves a force of 1.1 eV/Å, net of any in the perfect cell, on an atom, so that state might gain up to some tenths of an eV by relaxing.", "The remaining notes are on the crystal's structure and ground state.", "At its size, the gap in r²SCAN is typically 20 to 40% too narrow, by our tests, and can be under half the real one."], "on_the_method": {"known_error": "Only two deep acceptors' levels were checked, which were 0.06 and 0.13 eV deeper than measured."}}, "run_times": {"this_property": ["Our DFT code, r²SCAN single point (22 atoms, 3×3×3 k-mesh): 15 s on 4 vCPUs (AMD EPYC).", "Our DFT code, HSE06 single point with band energies (22 atoms, 48 k-points, bands at 3 k-points): 19 min on 16 vCPUs (AMD EPYC).", "Our DFT code, r²SCAN single point with band energies (22 atoms, 4×4×4 k-mesh, bands at 4 k-points): 18 s on 4 vCPUs (AMD EPYC).", "Our DFT code, r²SCAN DFPT Γ-point phonons, permittivity and Born charges with their ground state (22 atoms, 4×4×4 k-mesh, further k-points of its own for the field's response): 2.5 min on 16 vCPUs (AMD EPYC).", "pydefect, finite-size charge corrections, 28 runs: 2 to 5 s each on 4 vCPUs, summing to 80 s.", "Its runs, timed or not, include those on the perfect crystal, and the semilocal search for the defect's structures."]}}